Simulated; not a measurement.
{"material": "amorphous SiO₂/largely crystalline HfO₂ with an oxide layer of 75% Tl and 25% La", "family": "dipole layers between amorphous silica and largely crystalline hafnia", "design": {"dopant": "Tl", "codopant": "La", "share": 25}, "added_cations_1e14_per_cm2": {"La": 1.81, "Tl": 5.44}, "method": "Learned potentials made this structure. NEP89 quenched the two films, and PET-MAD relaxed them, and then, with every mass set to 25 u, melted the middle of the stack at 5000 K, held it at 3200 K for 4.5 ps, cooled it to 1400 K in 9 ps and then to 100 K, and relaxed it. r²SCAN at 500 eV (PAW, Γ point, dipole correction) then relaxed it for up to 12 steps, towards 0.12 eV/Å. Atoms tagged 0 stayed where the potentials put them, and those tagged 2 moved as one body. The undoped stacks' and crystalline oxides' values were calculated beforehand in the DFT code, with the same PAW files. A threshold shift is the vacuum step of a blank, which is the same stack with a layer of HfO₂, less this stack's.", "check_against_measurements": "This method missed its check: for six elements, differences between mean shifts were 0.32 V off, where 0.25 was allowed and predicting no change gives 0.44. That supports a large change's direction, and not its size. The other quantities are unchecked. No measured shift was compared for Tl.", "limits": "There is no silicon channel, gate metal or fixed charge, and the layer was put at the interface by hand. The potentials have no explicit long-range electrostatics. PET-MAD's energies favour large dipoles more than r²SCAN's do, so it probably exaggerates differences between layers. The slab's free faces can set its gap. The melt's height is fixed by an assumed volume for each oxide, which the added thickness mostly repeats.", "note": "This is one small glass. Its step scatters from glass to glass by 0.6 to 1.2 V, depending on the layer, so only the mean of many is a prediction. A state's shares are as the DFT code divides it among the atoms, and another division would give other shares.", "zero_of_the_shifts": "The blank only adds HfO₂ to HfO₂, which should shift nothing, yet its vacuum step lies 0.26 ± 0.05 V from that of the stack with no layer, for an unknown cause. So the zero of these shifts is unsure by about that much, and those from the blank were mostly more negative than the measured ones.", "threshold_shift_of_all_cells_V": {"mean": -1.09, "standard_error": 0.087, "cells": 125, "mean_from_the_stack_with_no_layer": -0.82}, "r2SCAN": {"vacuum_step_hafnia_less_silica_eV": -1.716, "slab_gap_eV": 3.272, "highest_filled_state_shares": {"O": 0.72, "Si": 0.02, "Hf": 0.01, "Tl": 0.23, "La": 0.02}, "lowest_empty_state_shares": {"O": 0.35, "Si": 0.01, "Hf": 0.2, "Tl": 0.43, "La": 0.02}, "threshold_shift_V": 0.036, "largest_force_left_eV_per_angstrom": 0.069, "dopants": {"La": {"effective_coordination_number": 5.15, "oxygen_bond_angstrom": 2.402, "share_of_its_oxygens_on_Si": 0.3, "share_of_its_oxygens_on_Hf": 0.7}, "Tl": {"effective_coordination_number": 2.75, "oxygen_bond_angstrom": 2.548, "share_of_its_oxygens_on_Si": 0.75, "share_of_its_oxygens_on_Hf": 0.33}}, "Si_O_Si_bridges": 43, "oxygens_on_one_Si": 10, "O_O_bonds": 0}, "structure_from_the_learned_potentials": {"cell_angstrom": [10.5, 10.5, 29.0], "elements": "O O Si O O Si O Si Si O O O Si O O O O O O O O O O Si O O O O O Si Si O Si Si O O O O Si O O O O Si Si O Si Si Si O O Si Si O Si O O O Si O O O Si O Si O O Si O O O Si O O Hf O O O Hf O Hf O O O O O O Hf O O Hf O O O O O Hf O Hf O Hf O Hf O Hf Hf O Hf Hf Hf O Hf O O Hf O O Hf O Hf O Hf O O O O O O O O Hf Hf O Hf O O O O Hf O Hf O O O Tl La O Tl O O O Tl O La Tl Tl O Tl", "tags": "10111001000001111011110001100110010111100010001010000010110100100001101012122121121112211211112112221122221222212121212211221221111211122221121211111111111111", "positions_angstrom": [[6.724, 6.927, 10.925], [4.267, 9.809, 8.632], [1.897, 1.35, 11.428], [0.329, 3.694, 12.95], [0.371, 1.858, 11.109], [1.011, 0.326, 6.585], [6.202, 9.382, 6.712], [7.141, 10.382, 11.922], [4.406, 6.244, 7.054], [1.91, 1.123, 5.484], [3.037, 5.492, 7.444], [6.726, 3.792, 5.024], [10.164, 8.204, 6.472], [1.224, 6.508, 9.678], [7.778, 0.143, 13.379], [1.847, 10.499, 12.33], [8.516, 3.099, 11.514], [7.624, 4.59, 7.442], [2.364, 8.992, 10.285], [5.649, 9.747, 12.041], [2.689, 4.438, 14.21], [2.676, 1.029, 10.044], [8.337, 10.475, 7.702], [10.288, 6.881, 9.014], [7.386, 8.302, 8.751], [2.045, 3.984, 9.212], [8.063, 9.272, 11.126], [5.408, 3.419, 7.306], [9.9, 5.67, 8.008], [2.163, 8.912, 11.921], [4.953, 9.025, 13.338], [10.489, 1.35, 7.29], [3.357, 1.663, 6.01], [1.425, 5.03, 10.267], [8.288, 2.269, 6.371], [2.604, 2.509, 12.318], [2.246, 5.01, 11.657], [10.424, 4.468, 10.54], [7.748, 7.912, 10.268], [9.252, 4.658, 5.52], [2.946, 2.609, 7.291], [0.332, 9.541, 5.859], [3.524, 8.471, 12.74], [2.288, 4.052, 7.62], [7.985, 3.82, 6.052], [8.599, 2.178, 9.006], [7.619, 2.5, 10.266], [4.647, 9.438, 7.091], [2.775, 10.136, 9.194], [0.233, 6.815, 5.837], [1.908, 10.267, 7.809], [6.268, 4.406, 8.295], [8.918, 1.454, 7.609], [4.84, 5.424, 5.688], [1.503, 2.037, 16.926], [10.433, 8.205, 8.086], [1.021, 7.982, 12.488], [6.561, 3.659, 9.729], [7.622, 9.087, 7.366], [9.227, 7.158, 10.191], [4.16, 0.255, 6.238], [5.475, 5.844, 8.262], [10.123, 3.24, 11.534], [4.175, 7.852, 6.844], [10.364, 5.351, 6.476], [8.543, 8.26, 6.313], [1.026, 4.237, 6.619], [2.0, 3.934, 12.893], [0.828, 0.959, 17.998], [4.233, 2.712, 5.094], [6.951, 1.187, 10.909], [5.255, 3.833, 5.709], [5.052, 9.659, 18.446], [6.694, 0.784, 23.915], [7.124, 2.499, 19.861], [6.697, 4.283, 23.925], [1.443, 0.782, 23.916], [7.731, 9.491, 17.97], [2.738, 9.524, 23.547], [5.561, 0.844, 20.342], [7.046, 5.924, 19.88], [9.464, 2.532, 22.156], [4.595, 7.593, 16.579], [8.799, 0.64, 16.214], [4.909, 10.077, 14.559], [9.136, 7.784, 23.968], [6.742, 6.03, 21.964], [4.578, 4.274, 18.419], [8.286, 4.268, 20.165], [6.739, 9.534, 21.958], [1.489, 6.287, 19.766], [0.16, 0.821, 20.354], [5.785, 2.455, 18.319], [5.499, 7.777, 20.287], [6.743, 2.54, 21.962], [0.548, 4.292, 20.22], [9.662, 4.35, 18.624], [1.491, 6.028, 21.964], [2.741, 2.528, 23.55], [6.695, 7.785, 23.917], [6.71, 9.523, 19.773], [4.804, 4.419, 16.496], [7.99, 9.53, 23.542], [4.211, 9.526, 22.156], [0.077, 0.782, 22.442], [7.991, 2.53, 23.546], [2.484, 8.151, 19.128], [7.991, 6.03, 23.549], [2.74, 6.025, 23.551], [0.076, 7.78, 22.443], [3.884, 7.778, 23.974], [4.264, 1.056, 18.686], [3.889, 4.276, 23.976], [8.227, 5.647, 18.038], [5.325, 7.778, 22.446], [0.336, 7.816, 20.424], [4.213, 6.028, 22.163], [9.217, 0.513, 18.118], [1.443, 7.777, 23.919], [0.08, 4.281, 22.446], [5.699, 4.268, 20.26], [1.183, 9.585, 19.756], [9.136, 0.778, 23.967], [9.462, 9.532, 22.15], [3.232, 5.756, 18.927], [3.884, 0.772, 23.969], [1.493, 2.538, 21.962], [5.741, 6.056, 18.352], [3.106, 1.69, 17.038], [3.359, 2.918, 19.403], [4.337, 7.633, 18.503], [5.33, 4.28, 22.45], [2.691, 0.512, 19.803], [1.507, 2.334, 19.792], [0.167, 6.212, 18.271], [4.216, 2.53, 22.162], [1.489, 9.529, 21.96], [9.139, 4.279, 23.97], [5.325, 0.778, 22.444], [8.006, 0.66, 19.839], [8.972, 7.66, 17.931], [1.446, 4.28, 23.924], [8.114, 7.641, 16.145], [9.464, 6.031, 22.16], [9.41, 7.174, 12.904], [6.144, 6.182, 15.843], [8.768, 2.568, 18.318], [9.019, 2.747, 15.06], [10.303, 9.193, 18.267], [1.028, 3.354, 17.878], [5.851, 7.769, 13.93], [2.341, 6.786, 14.874], [0.888, 1.994, 15.467], [7.011, 9.724, 15.48], [4.452, 2.539, 14.782], [0.459, 10.15, 14.782], [8.002, 7.725, 19.732], [5.79, 5.617, 12.384]]}, "structure_after_r2SCAN": {"cell_angstrom": [10.5, 10.5, 29.0], "elements": "O O Si O O Si O Si Si O O O Si O O O O O O O O O O Si O O O O O Si Si O Si Si O O O O Si O O O O Si Si O Si Si Si O O Si Si O Si O O O Si O O O Si O Si O O Si O O O Si O O Hf O O O Hf O Hf O O O O O O Hf O O Hf O O O O O Hf O Hf O Hf O Hf O Hf Hf O Hf Hf Hf O Hf O O Hf O O Hf O Hf O Hf O O O O O O O O Hf Hf O Hf O O O O Hf O Hf O O O Tl La O Tl O O O Tl O La Tl Tl O Tl", "tags": "10111001000001111011110001100110010111100010001010000010110100100001101012122121121112211211112112221122221222212121212211221221111211122221121211111111111111", "positions_angstrom": [[6.817, 6.891, 10.992], [4.267, 9.809, 8.632], [1.842, 1.327, 11.402], [0.187, 3.674, 12.888], [0.315, 1.825, 11.057], [1.011, 0.326, 6.585], [6.202, 9.382, 6.712], [6.998, 10.381, 11.787], [4.406, 6.244, 7.054], [1.91, 1.123, 5.484], [3.037, 5.492, 7.444], [6.726, 3.792, 5.024], [10.164, 8.204, 6.472], [1.209, 6.479, 9.685], [7.559, 0.247, 13.253], [1.735, 10.471, 12.278], [8.442, 3.026, 11.495], [7.624, 4.59, 7.442], [2.258, 8.984, 10.218], [5.52, 9.7, 11.835], [2.486, 4.402, 14.231], [2.676, 1.02, 10.05], [8.337, 10.475, 7.702], [10.288, 6.881, 9.014], [7.386, 8.302, 8.751], [2.044, 3.971, 9.214], [8.018, 9.305, 11.091], [5.408, 3.419, 7.306], [9.9, 5.67, 8.008], [1.995, 8.888, 11.846], [4.756, 9.11, 13.162], [10.489, 1.35, 7.29], [3.357, 1.663, 6.01], [1.359, 4.989, 10.251], [8.288, 2.269, 6.371], [2.493, 2.482, 12.339], [2.121, 4.974, 11.673], [10.349, 4.416, 10.46], [7.755, 7.917, 10.268], [9.252, 4.658, 5.52], [2.946, 2.609, 7.291], [0.332, 9.541, 5.859], [3.381, 8.413, 12.596], [2.288, 4.052, 7.62], [7.985, 3.82, 6.052], [8.599, 2.178, 9.006], [7.559, 2.48, 10.221], [4.647, 9.438, 7.091], [2.766, 10.134, 9.186], [0.233, 6.815, 5.837], [1.908, 10.267, 7.809], [6.268, 4.406, 8.295], [8.918, 1.454, 7.609], [4.84, 5.424, 5.688], [1.042, 2.512, 16.763], [10.433, 8.205, 8.086], [0.826, 7.995, 12.412], [6.534, 3.668, 9.72], [7.622, 9.087, 7.366], [9.24, 7.18, 10.19], [4.16, 0.255, 6.238], [5.475, 5.844, 8.262], [10.038, 3.195, 11.461], [4.175, 7.852, 6.844], [10.364, 5.351, 6.476], [8.543, 8.26, 6.313], [1.026, 4.237, 6.619], [1.848, 3.891, 12.892], [0.376, 1.5, 17.899], [4.233, 2.712, 5.094], [6.823, 1.167, 10.761], [5.255, 3.833, 5.709], [4.597, 10.202, 18.29], [6.229, 1.327, 23.759], [6.669, 3.041, 19.707], [6.232, 4.826, 23.769], [0.978, 1.325, 23.759], [7.291, 9.999, 17.839], [2.273, 10.067, 23.39], [5.1, 1.385, 20.194], [6.601, 6.471, 19.748], [8.999, 3.075, 22.0], [4.245, 8.098, 16.434], [8.268, 1.247, 16.09], [4.614, 10.288, 14.239], [8.671, 8.327, 23.811], [6.277, 6.573, 21.807], [4.107, 4.815, 18.306], [7.836, 4.821, 20.021], [6.274, 10.077, 21.802], [1.036, 6.845, 19.606], [-0.308, 1.354, 20.21], [5.32, 2.994, 18.177], [5.029, 8.325, 20.13], [6.278, 3.083, 21.805], [0.088, 4.832, 20.049], [9.202, 4.887, 18.468], [1.026, 6.571, 21.807], [2.276, 3.071, 23.393], [6.23, 8.328, 23.76], [6.249, 10.056, 19.62], [4.358, 4.955, 16.38], [7.525, 10.073, 23.386], [3.746, 10.069, 22.0], [-0.388, 1.325, 22.286], [7.526, 3.073, 23.39], [2.021, 8.685, 18.958], [7.526, 6.574, 23.392], [2.275, 6.568, 23.395], [-0.389, 8.324, 22.286], [3.419, 8.321, 23.817], [3.803, 1.584, 18.564], [3.424, 4.819, 23.819], [7.759, 6.189, 17.883], [4.86, 8.321, 22.289], [-0.132, 8.361, 20.259], [3.748, 6.571, 22.006], [8.747, 1.049, 17.968], [0.978, 8.32, 23.762], [-0.385, 4.824, 22.29], [5.239, 4.803, 20.12], [0.741, 10.134, 19.599], [8.67, 1.321, 23.81], [8.997, 10.075, 21.994], [2.76, 6.306, 18.732], [3.418, 1.316, 23.813], [1.028, 3.081, 21.806], [5.282, 6.581, 18.245], [2.649, 2.179, 16.898], [2.879, 3.458, 19.249], [3.885, 8.168, 18.329], [4.865, 4.823, 22.293], [2.238, 1.057, 19.677], [1.029, 2.872, 19.62], [-0.281, 6.744, 18.119], [3.751, 3.073, 22.006], [1.024, 10.072, 21.803], [8.674, 4.822, 23.813], [4.86, 1.321, 22.287], [7.536, 1.196, 19.684], [8.579, 8.198, 17.827], [0.981, 4.824, 23.768], [7.82, 8.175, 16.02], [8.998, 6.574, 22.003], [9.34, 6.877, 12.843], [5.891, 6.62, 15.819], [8.308, 3.108, 18.2], [8.755, 3.384, 15.09], [9.867, 9.752, 18.107], [0.552, 3.876, 17.664], [5.643, 7.922, 13.866], [2.151, 6.812, 14.897], [0.389, 2.375, 15.335], [6.604, 10.183, 15.361], [4.295, 2.893, 14.92], [-0.298, 10.535, 14.252], [7.547, 8.262, 19.612], [5.224, 5.813, 12.073]]}, "run_times": ["melt and quench of 2 cells with the learned potential PET-MAD, 64 runs (158 atoms): 2,806 to 4,915 s each on 4 vCPUs (AMD EPYC, Intel Xeon).", "r²SCAN relaxation, 125 runs (158 atoms): 82 to 870 s each on 16 vCPUs (AMD EPYC, Intel Xeon).", "HSE06 single point, 4 runs (158 atoms): 416 to 994 s each on 16 vCPUs (AMD EPYC, Intel Xeon)."]}